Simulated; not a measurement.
{"formula": "Mg3Zn2Sn", "space_group": "P4/mmm", "property": "electric field gradients and quadrupole couplings", "method": {"name": "r²SCAN", "program": "dft", "known_error": "In our tests on 74 crystals, 83 quadrupole couplings of various elements lay typically 10% from the measured ones, and within 25% four times in five, though small ones can be far off."}, "notes": ["Spin–orbit coupling is left out, which can move the gradients at and beside Sn. In our tests it moved some heavy elements' by next to nothing, and Bi's in Bi₂Se₃ by over half."], "caution": "Some of these results are doubtful; see the notes after them.", "structure": {"cell": {"a": 3.299, "c": 10.71}, "sites": [["Mg", "1a", 0, 0, 0], ["Mg", "2g", 0, 0, 0.2982], ["Zn", "2h", 0.5, 0.5, 0.1451], ["Sn", "1d", 0.5, 0.5, 0.5]], "relaxed_in": "r²SCAN", "starting_structure": "a calculated one from the Alexandria database"}, "values": {"sites": null}, "ground_state": {"method": "r²SCAN", "program": "dft", "energy_above_hull_meV_per_atom": 153, "magnetic_order": "none"}, "notes_on_the_results": {"notes": ["The gradients are for atoms at rest. Vzz is the tensor's principal value of largest size, in 10²¹ V/m², and η its asymmetry. C_Q is the size of eQVzz/h, for ⁶⁷Zn, which has spin 5/2 and Q = +122 mb (Stone, IAEA, INDC(NDS)-0833, 2021). A site's number counts its element's sites in the structure's order. None is given as a value, since a gradient at Zn didn't settle.", "The gradient at Zn didn't settle, since its Vzz of about +0.21 changes by 0.12 on a coarser mesh of k-points.", "Vzz at other sites: Mg1 +0.33, Mg2 +0.12, Sn −5.87.", "At another element's site that isn't called unsure, a coarser mesh of k-points may change the gradient by up to a quarter, or by 0.04 × 10²¹ V/m² where it is small."]}, "run_times": {"this_property": ["r²SCAN single point with electric field gradients (6 atoms, 3,380 k-points): 10 s on 16 vCPUs (AMD EPYC).", "r²SCAN single point with electric field gradients (6 atoms, 1,568 k-points): 13 s on 4 vCPUs (AMD EPYC).", "Together these used 3.5 vCPU-minutes."]}}